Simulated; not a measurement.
{"series": "Al on C in 4H-SiC", "what_changes": "the dopant's concentration, and with it the shape of its ordered array", "about": "These values are gathered from the members' own records, and the series may have further members that aren't given here. A pair of members is compared in the methods that have both. The methods disagree on it if two put it in opposite orders, each by more than any stated margin, and it's otherwise too close to tell if one is within that margin. Signs are counted likewise. A percentage is null where the mean size is within the margin. Agreement between methods doesn't show that they're right.", "quantities": [{"quantity": "free electrons for each dopant, with holes negative", "methods_and_checks": ["Plane-wave PAW calculations in VASP 6.6.1 (our patched build) of ordered supercells with the undoped lattice, on r²SCAN's structures (with rVV10 in a layered host), with no spin–orbit coupling. Our own script unfolds their bands onto the host's."], "members": [{"member": "0.781% of the C sites (3.8×10²⁰ cm⁻³)", "note": "It takes the site C 2a, beside 4 Si (quasi-cubic). Another site or form lies close, and the other methods might prefer it. In r²SCAN, TASK and LAK it has a moment.", "r²SCAN": 0.0, "TASK": 0.0, "LAK": 0.0}, {"member": "1.56% of the C sites (7.6×10²⁰ cm⁻³)", "note": "It takes the site C 2b, beside 4 Si (hexagonal). Another site or form lies close, and the other methods might prefer it. In HSE06, r²SCAN, TASK and LAK it has a moment.", "HSE06": 0.0, "r²SCAN": 0.0, "TASK": 0.0, "LAK": 0.0}, {"member": "2.08% of the C sites (1.0×10²¹ cm⁻³)", "note": "It takes the site C 2b, beside 4 Si (hexagonal). Another site or form lies close, and the other methods might prefer it. In HSE06, r²SCAN, TASK and LAK it has a moment. In HSE06, r²SCAN, TASK and LAK a band edge isn't well defined.", "HSE06": 0.0, "r²SCAN": 0.0, "TASK": 0.0, "LAK": 0.0}, {"member": "2.78% of the C sites (1.3×10²¹ cm⁻³)", "note": "It takes the site C 2a, beside 4 Si (quasi-cubic). Another site or form lies close, and the other methods might prefer it. In HSE06, r²SCAN, TASK and LAK it has a moment.", "HSE06": 0.0, "r²SCAN": 0.0, "TASK": 0.0, "LAK": 0.0}, {"member": "6.25% of the C sites (3.0×10²¹ cm⁻³)", "note": "It takes the site C 2b, beside 4 Si (hexagonal). Another site or form lies close, and the other methods might prefer it. In HSE06 it has a moment. In HSE06, r²SCAN, TASK and LAK a band edge isn't well defined.", "HSE06": 0.0, "r²SCAN": 0.0, "TASK": 0.0, "LAK": 0.0}], "agreement": {"margin": 0.15, "all methods": {"on_each_member's_sign": {"agree": 0, "disagree": 0, "too_close_to_tell": 5}, "on_each_pair's_order": {"agree": 0, "disagree": 0, "too_close_to_tell": 10}}, "TASK against r²SCAN": {"on_each_member's_sign": {"agree": 0, "disagree": 0, "too_close_to_tell": 5}, "on_each_pair's_order": {"agree": 0, "disagree": 0, "too_close_to_tell": 10}, "mean_difference": 0.0, "mean_absolute_difference_as_percent_of_the_mean_size": null, "mean_absolute_difference_in_changes_between_members_as_percent_of_their_mean_size": null}, "LAK against r²SCAN": {"on_each_member's_sign": {"agree": 0, "disagree": 0, "too_close_to_tell": 5}, "on_each_pair's_order": {"agree": 0, "disagree": 0, "too_close_to_tell": 10}, "mean_difference": 0.0, "mean_absolute_difference_as_percent_of_the_mean_size": null, "mean_absolute_difference_in_changes_between_members_as_percent_of_their_mean_size": null}, "HSE06 against r²SCAN": {"on_each_member's_sign": {"agree": 0, "disagree": 0, "too_close_to_tell": 4}, "on_each_pair's_order": {"agree": 0, "disagree": 0, "too_close_to_tell": 6}, "mean_difference": 0.0, "mean_absolute_difference_as_percent_of_the_mean_size": null, "mean_absolute_difference_in_changes_between_members_as_percent_of_their_mean_size": null}}}, {"quantity": "the change in the gap between the host's band edges, at the undoped lattice, in eV", "methods_and_checks": ["Plane-wave PAW calculations in VASP 6.6.1 (our patched build) of ordered supercells with the undoped lattice, on r²SCAN's structures (with rVV10 in a layered host), with no spin–orbit coupling. Our own script unfolds their bands onto the host's. None of these functionals has the carriers' dynamical screening, which narrows a real doped crystal's gap, and only the hybrid has part of their exchange. The gap's narrowing by carriers missed our check: for Si in β-Ga₂O₃ and Zn in GaAs, HSE06 gave only about 12% of that inferred from measurements, and the meta-GGAs about 5%. For 11 isovalent dopants in tetrahedral hosts and In₂O₃, HSE06's change of gap, with the lattice free, always had the measured sign, and a median error of 0.02 eV, or 18% (15 to 34% in the meta-GGAs). It missed our check on the differences between one host's dopants. The array's shape matters. For 147 dopants in two shapes of cell, scaled to one concentration, r²SCAN's change of gap differed by a median of 0.012 eV (28% of it), and for one in ten by over 0.04 eV, or more than its own size. The edges are the host's own, at Γ and at M, and each is the mean of any states that the dopant splits, at one k-point of the cell. Its own states, a split-off one or another valley may lie further into the gap."], "members": [{"member": "0.781% of the C sites (3.8×10²⁰ cm⁻³)", "note": "It takes the site C 2a, beside 4 Si (quasi-cubic). Another site or form lies close, and the other methods might prefer it. In r²SCAN, TASK and LAK it has a moment.", "r²SCAN": 0.059, "TASK": 0.06, "LAK": 0.053}, {"member": "1.56% of the C sites (7.6×10²⁰ cm⁻³)", "note": "It takes the site C 2b, beside 4 Si (hexagonal). Another site or form lies close, and the other methods might prefer it. In HSE06, r²SCAN, TASK and LAK it has a moment.", "HSE06": 0.114, "r²SCAN": 0.113, "TASK": 0.108, "LAK": 0.095}, {"member": "2.08% of the C sites (1.0×10²¹ cm⁻³)", "note": "It takes the site C 2b, beside 4 Si (hexagonal). Another site or form lies close, and the other methods might prefer it. In HSE06, r²SCAN, TASK and LAK it has a moment. In HSE06, r²SCAN, TASK and LAK a band edge isn't well defined."}, {"member": "2.78% of the C sites (1.3×10²¹ cm⁻³)", "note": "It takes the site C 2a, beside 4 Si (quasi-cubic). Another site or form lies close, and the other methods might prefer it. In HSE06, r²SCAN, TASK and LAK it has a moment.", "HSE06": 0.248, "r²SCAN": 0.248, "TASK": 0.251, "LAK": 0.223}, {"member": "6.25% of the C sites (3.0×10²¹ cm⁻³)", "note": "It takes the site C 2b, beside 4 Si (hexagonal). Another site or form lies close, and the other methods might prefer it. In HSE06 it has a moment. In HSE06, r²SCAN, TASK and LAK a band edge isn't well defined."}], "agreement": {"margin": 0.01, "all methods": {"on_each_member's_sign": {"agree": 3, "disagree": 0}, "on_each_pair's_order": {"agree": 3, "disagree": 0}}, "TASK against r²SCAN": {"on_each_member's_sign": {"agree": 3, "disagree": 0}, "on_each_pair's_order": {"agree": 3, "disagree": 0}, "mean_difference": -0.000333, "mean_absolute_difference_as_percent_of_the_mean_size": 2.1, "mean_absolute_difference_in_changes_between_members_as_percent_of_their_mean_size": 4.2}, "LAK against r²SCAN": {"on_each_member's_sign": {"agree": 3, "disagree": 0}, "on_each_pair's_order": {"agree": 3, "disagree": 0}, "mean_difference": -0.0163, "mean_absolute_difference_as_percent_of_the_mean_size": 11.7, "mean_absolute_difference_in_changes_between_members_as_percent_of_their_mean_size": 10.1}, "HSE06 against r²SCAN": {"on_each_member's_sign": {"agree": 2, "disagree": 0}, "on_each_pair's_order": {"agree": 1, "disagree": 0}, "mean_difference": 0.0005, "mean_absolute_difference_as_percent_of_the_mean_size": 0.3, "mean_absolute_difference_in_changes_between_members_as_percent_of_their_mean_size": 0.7}}}, {"quantity": "the change in the gap once the lattice is free, in eV", "methods_and_checks": ["Plane-wave PAW calculations in VASP 6.6.1 (our patched build) of ordered supercells with the undoped lattice, on r²SCAN's structures (with rVV10 in a layered host), with no spin–orbit coupling. Our own script unfolds their bands onto the host's. None of these functionals has the carriers' dynamical screening, which narrows a real doped crystal's gap, and only the hybrid has part of their exchange. The gap's narrowing by carriers missed our check: for Si in β-Ga₂O₃ and Zn in GaAs, HSE06 gave only about 12% of that inferred from measurements, and the meta-GGAs about 5%. For 11 isovalent dopants in tetrahedral hosts and In₂O₃, HSE06's change of gap, with the lattice free, always had the measured sign, and a median error of 0.02 eV, or 18% (15 to 34% in the meta-GGAs). It missed our check on the differences between one host's dopants. The array's shape matters. For 147 dopants in two shapes of cell, scaled to one concentration, r²SCAN's change of gap differed by a median of 0.012 eV (28% of it), and for one in ten by over 0.04 eV, or more than its own size. The edges are the host's own, at Γ and at M, and each is the mean of any states that the dopant splits, at one k-point of the cell. Its own states, a split-off one or another valley may lie further into the gap. To that is added the undoped host's change of gap, in r²SCAN, under the strain that would free the doped cell."], "members": [{"member": "0.781% of the C sites (3.8×10²⁰ cm⁻³)", "note": "It takes the site C 2a, beside 4 Si (quasi-cubic). Another site or form lies close, and the other methods might prefer it. In r²SCAN, TASK and LAK it has a moment.", "r²SCAN": 0.05, "TASK": 0.051, "LAK": 0.044}, {"member": "1.56% of the C sites (7.6×10²⁰ cm⁻³)", "note": "It takes the site C 2b, beside 4 Si (hexagonal). Another site or form lies close, and the other methods might prefer it. In HSE06, r²SCAN, TASK and LAK it has a moment.", "HSE06": 0.097, "r²SCAN": 0.096, "TASK": 0.091, "LAK": 0.078}, {"member": "2.08% of the C sites (1.0×10²¹ cm⁻³)", "note": "It takes the site C 2b, beside 4 Si (hexagonal). Another site or form lies close, and the other methods might prefer it. In HSE06, r²SCAN, TASK and LAK it has a moment. In HSE06, r²SCAN, TASK and LAK a band edge isn't well defined."}, {"member": "2.78% of the C sites (1.3×10²¹ cm⁻³)", "note": "It takes the site C 2a, beside 4 Si (quasi-cubic). Another site or form lies close, and the other methods might prefer it. In HSE06, r²SCAN, TASK and LAK it has a moment.", "HSE06": 0.212, "r²SCAN": 0.211, "TASK": 0.215, "LAK": 0.187}, {"member": "6.25% of the C sites (3.0×10²¹ cm⁻³)", "note": "It takes the site C 2b, beside 4 Si (hexagonal). Another site or form lies close, and the other methods might prefer it. In HSE06 it has a moment. In HSE06, r²SCAN, TASK and LAK a band edge isn't well defined."}], "agreement": {"margin": 0.01, "all methods": {"on_each_member's_sign": {"agree": 3, "disagree": 0}, "on_each_pair's_order": {"agree": 3, "disagree": 0}}, "TASK against r²SCAN": {"on_each_member's_sign": {"agree": 3, "disagree": 0}, "on_each_pair's_order": {"agree": 3, "disagree": 0}, "mean_difference": 0.0, "mean_absolute_difference_as_percent_of_the_mean_size": 2.8, "mean_absolute_difference_in_changes_between_members_as_percent_of_their_mean_size": 5.6}, "LAK against r²SCAN": {"on_each_member's_sign": {"agree": 3, "disagree": 0}, "on_each_pair's_order": {"agree": 3, "disagree": 0}, "mean_difference": -0.016, "mean_absolute_difference_as_percent_of_the_mean_size": 13.4, "mean_absolute_difference_in_changes_between_members_as_percent_of_their_mean_size": 11.2}, "HSE06 against r²SCAN": {"on_each_member's_sign": {"agree": 2, "disagree": 0}, "on_each_pair's_order": {"agree": 1, "disagree": 0}, "mean_difference": 0.001, "mean_absolute_difference_as_percent_of_the_mean_size": 0.7, "mean_absolute_difference_in_changes_between_members_as_percent_of_their_mean_size": 0.0}}}, {"quantity": "the lattice's mean linear strain over the dopants' density, in Å³", "methods_and_checks": ["r²SCAN in VASP 6.6.1 (our patched build): the stress of an ordered supercell, relaxed at the undoped lattice, over the host's stiffness. Against measured lattices, for 17 dopants in Si, Ge, diamond, GaAs, GaSb and two oxides, the median error in the strain over the dopants' density was 0.25 Å³, or 9%, with every sign right, which passed our check. In those oxides, Nb's in SrTiO₃ was 1% too large, and Sn's in In₂O₃ 37% too small. It has no layered host."], "members": [{"member": "0.781% of the C sites (3.8×10²⁰ cm⁻³)", "note": "It takes the site C 2a, beside 4 Si (quasi-cubic). Another site or form lies close, and the other methods might prefer it. In r²SCAN, TASK and LAK it has a moment.", "r²SCAN": 6.19}, {"member": "1.56% of the C sites (7.6×10²⁰ cm⁻³)", "note": "It takes the site C 2b, beside 4 Si (hexagonal). Another site or form lies close, and the other methods might prefer it. In HSE06, r²SCAN, TASK and LAK it has a moment.", "r²SCAN": 6.27}, {"member": "2.08% of the C sites (1.0×10²¹ cm⁻³)", "note": "It takes the site C 2b, beside 4 Si (hexagonal). Another site or form lies close, and the other methods might prefer it. In HSE06, r²SCAN, TASK and LAK it has a moment. In HSE06, r²SCAN, TASK and LAK a band edge isn't well defined.", "r²SCAN": 6.26}, {"member": "2.78% of the C sites (1.3×10²¹ cm⁻³)", "note": "It takes the site C 2a, beside 4 Si (quasi-cubic). Another site or form lies close, and the other methods might prefer it. In HSE06, r²SCAN, TASK and LAK it has a moment.", "r²SCAN": 6.21}, {"member": "6.25% of the C sites (3.0×10²¹ cm⁻³)", "note": "It takes the site C 2b, beside 4 Si (hexagonal). Another site or form lies close, and the other methods might prefer it. In HSE06 it has a moment. In HSE06, r²SCAN, TASK and LAK a band edge isn't well defined.", "r²SCAN": 6.2}]}]}